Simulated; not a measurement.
{"series": "Responses to fields and strains: Hf0.75Zr0.25O2 with n Si on cation sites, in a cell of 32 formula units, stress-free", "what_changes": "the number n", "about": "These values are gathered from the members' own records, and the series may have further members that aren't given here. A pair of members is compared in the methods that have both. The methods disagree on it if two put it in opposite orders, each by more than any stated margin, and it's otherwise too close to tell if one is within that margin. Signs are counted likewise. A percentage is null where the mean size is within the margin. Agreement between methods doesn't show that they're right.", "quantities": [{"quantity": "the polar phase's mean static permittivity", "methods_and_checks": ["DFT, for one domain at 0 K, from structures that the learned potential PET-MAD proposed. Each functional has its own relaxations. Against measurements, the static permittivity of stress-free cells in r²SCAN+rVV10 had errors of −31 to +145% (8 values) in HfO2 and its alloys and −11 to +27% (6 values) in ZrO2 and its alloys."], "members": [{"member": "n = 0 (Hf24Zr8O64)", "r²SCAN+rVV10": 21.9, "r²SCAN": 22.6, "PBEsol": 23.2, "LDA": 21.9, "HSE06": 21.7}, {"member": "n = 1 (Hf23Zr8SiO64)", "r²SCAN+rVV10": 23.4, "r²SCAN": 23.8, "PBEsol": 24.3, "LDA": 22.7, "HSE06": 22.7}, {"member": "n = 2 (Hf23Zr7Si2O64)", "r²SCAN+rVV10": 24.6, "r²SCAN": 25.8, "PBEsol": 25.9, "LDA": 24.7, "HSE06": 25.3}], "agreement": {"margin": 0.2, "all methods": {"on_each_member's_sign": {"agree": 3, "disagree": 0}, "on_each_pair's_order": {"agree": 3, "disagree": 0}}, "r²SCAN against r²SCAN+rVV10": {"on_each_member's_sign": {"agree": 3, "disagree": 0}, "on_each_pair's_order": {"agree": 3, "disagree": 0}, "mean_difference": 0.767, "mean_absolute_difference_as_percent_of_the_mean_size": 3.3, "mean_absolute_difference_in_changes_between_members_as_percent_of_their_mean_size": 29.6}, "PBEsol against r²SCAN+rVV10": {"on_each_member's_sign": {"agree": 3, "disagree": 0}, "on_each_pair's_order": {"agree": 3, "disagree": 0}, "mean_difference": 1.17, "mean_absolute_difference_as_percent_of_the_mean_size": 5.0, "mean_absolute_difference_in_changes_between_members_as_percent_of_their_mean_size": 14.8}, "LDA against r²SCAN+rVV10": {"on_each_member's_sign": {"agree": 3, "disagree": 0}, "on_each_pair's_order": {"agree": 3, "disagree": 0}, "mean_difference": -0.2, "mean_absolute_difference_as_percent_of_the_mean_size": 1.1, "mean_absolute_difference_in_changes_between_members_as_percent_of_their_mean_size": 29.6}, "HSE06 against r²SCAN+rVV10": {"on_each_member's_sign": {"agree": 3, "disagree": 0}, "on_each_pair's_order": {"agree": 3, "disagree": 0}, "mean_difference": -0.0667, "mean_absolute_difference_as_percent_of_the_mean_size": 2.3, "mean_absolute_difference_in_changes_between_members_as_percent_of_their_mean_size": 51.9}}}, {"quantity": "the polar phase's e33, in C/m²", "methods_and_checks": ["DFT, for one domain at 0 K, from structures that the learned potential PET-MAD proposed. Each functional has its own relaxations. Signs are for an axis along the polarisation, as counted from the fluorite structure. This quantity wasn't checked against measurements in HfO2 or ZrO2."], "members": [{"member": "n = 0 (Hf24Zr8O64)", "r²SCAN+rVV10": -1.46, "r²SCAN": -1.32, "PBEsol": -1.39, "LDA": -1.54, "HSE06": -1.32}, {"member": "n = 1 (Hf23Zr8SiO64)", "r²SCAN+rVV10": -1.58, "r²SCAN": -1.54, "PBEsol": -1.53, "LDA": -1.65, "HSE06": -1.56}, {"member": "n = 2 (Hf23Zr7Si2O64)", "r²SCAN+rVV10": -2.1, "r²SCAN": -2.29, "PBEsol": -1.96, "LDA": -1.91, "HSE06": -2.6}], "agreement": {"margin": 0.015, "all methods": {"on_each_member's_sign": {"agree": 3, "disagree": 0}, "on_each_pair's_order": {"agree": 3, "disagree": 0}}, "r²SCAN against r²SCAN+rVV10": {"on_each_member's_sign": {"agree": 3, "disagree": 0}, "on_each_pair's_order": {"agree": 3, "disagree": 0}, "mean_difference": -0.00333, "mean_absolute_difference_as_percent_of_the_mean_size": 7.2, "mean_absolute_difference_in_changes_between_members_as_percent_of_their_mean_size": 51.6}, "PBEsol against r²SCAN+rVV10": {"on_each_member's_sign": {"agree": 3, "disagree": 0}, "on_each_pair's_order": {"agree": 3, "disagree": 0}, "mean_difference": 0.0867, "mean_absolute_difference_as_percent_of_the_mean_size": 5.1, "mean_absolute_difference_in_changes_between_members_as_percent_of_their_mean_size": 14.1}, "LDA against r²SCAN+rVV10": {"on_each_member's_sign": {"agree": 3, "disagree": 0}, "on_each_pair's_order": {"agree": 3, "disagree": 0}, "mean_difference": 0.0133, "mean_absolute_difference_as_percent_of_the_mean_size": 6.6, "mean_absolute_difference_in_changes_between_members_as_percent_of_their_mean_size": 42.2}, "HSE06 against r²SCAN+rVV10": {"on_each_member's_sign": {"agree": 3, "disagree": 0}, "on_each_pair's_order": {"agree": 3, "disagree": 0}, "mean_difference": -0.113, "mean_absolute_difference_as_percent_of_the_mean_size": 12.8, "mean_absolute_difference_in_changes_between_members_as_percent_of_their_mean_size": 100.0}}}, {"quantity": "the polar phase's d33 with its plane clamped, in pm/V", "methods_and_checks": ["DFT, for one domain at 0 K, from structures that the learned potential PET-MAD proposed. Each functional has its own relaxations. Signs are for an axis along the polarisation, as counted from the fluorite structure. This quantity wasn't checked against measurements in HfO2 or ZrO2."], "members": [{"member": "n = 0 (Hf24Zr8O64)", "r²SCAN+rVV10": -3.64, "r²SCAN": -3.28, "PBEsol": -3.61, "LDA": -3.89, "HSE06": -3.21}, {"member": "n = 1 (Hf23Zr8SiO64)", "r²SCAN+rVV10": -4.03, "r²SCAN": -3.97, "PBEsol": -4.05, "LDA": -4.18, "HSE06": -3.98}, {"member": "n = 2 (Hf23Zr7Si2O64)", "note": "Its own record lists a doubt. The polar phase's softest strain has a modulus of 45 GPa in r²SCAN+rVV10, 30 GPa in r²SCAN, 44 GPa in PBEsol, 58 GPa in LDA and 16 GPa in HSE06, so the constants d that involve it are uncertain.", "r²SCAN+rVV10": -5.59, "r²SCAN": -6.49, "PBEsol": -5.42, "LDA": -4.91, "HSE06": -8.04}], "agreement": {"margin": 0.05, "all methods": {"on_each_member's_sign": {"agree": 3, "disagree": 0}, "on_each_pair's_order": {"agree": 3, "disagree": 0}}, "r²SCAN against r²SCAN+rVV10": {"on_each_member's_sign": {"agree": 3, "disagree": 0}, "on_each_pair's_order": {"agree": 3, "disagree": 0}, "mean_difference": -0.16, "mean_absolute_difference_as_percent_of_the_mean_size": 10.0, "mean_absolute_difference_in_changes_between_members_as_percent_of_their_mean_size": 64.6}, "PBEsol against r²SCAN+rVV10": {"on_each_member's_sign": {"agree": 3, "disagree": 0}, "on_each_pair's_order": {"agree": 3, "disagree": 0}, "mean_difference": 0.06, "mean_absolute_difference_as_percent_of_the_mean_size": 1.7, "mean_absolute_difference_in_changes_between_members_as_percent_of_their_mean_size": 9.7}, "LDA against r²SCAN+rVV10": {"on_each_member's_sign": {"agree": 3, "disagree": 0}, "on_each_pair's_order": {"agree": 3, "disagree": 0}, "mean_difference": 0.0933, "mean_absolute_difference_as_percent_of_the_mean_size": 8.1, "mean_absolute_difference_in_changes_between_members_as_percent_of_their_mean_size": 47.7}, "HSE06 against r²SCAN+rVV10": {"on_each_member's_sign": {"agree": 3, "disagree": 0}, "on_each_pair's_order": {"agree": 3, "disagree": 0}, "mean_difference": -0.657, "mean_absolute_difference_as_percent_of_the_mean_size": 22.1, "mean_absolute_difference_in_changes_between_members_as_percent_of_their_mean_size": 147.7}}}, {"quantity": "the tetragonal phase's mean static permittivity", "methods_and_checks": ["DFT, for one domain at 0 K, from structures that the learned potential PET-MAD proposed. Each functional has its own relaxations. Against measurements, the static permittivity of stress-free cells in r²SCAN+rVV10 had errors of −31 to +145% (8 values) in HfO2 and its alloys and −11 to +27% (6 values) in ZrO2 and its alloys."], "members": [{"member": "n = 0 (Hf24Zr8O64)", "r²SCAN+rVV10": 68.9, "r²SCAN": 96.3, "PBEsol": 72.9, "LDA": 50.6, "HSE06": 71.1}, {"member": "n = 1 (Hf23Zr8SiO64)", "note": "In r²SCAN+rVV10, r²SCAN and HSE06 the tetragonal cell has distorted with the cell's own period, and only 35 to 58% of the Hf and Zr that could have eight bonds keep them. That can halve its permittivity. The other methods are in a less distorted form. The tetragonal phase's atoms moved further after its cell was relaxed, which leaves a stress of 1.5 GPa in r²SCAN+rVV10.", "r²SCAN+rVV10": 39.1, "r²SCAN": 30.0, "PBEsol": 64.4, "LDA": 41.9, "HSE06": 28.3}, {"member": "n = 2 (Hf23Zr7Si2O64)", "note": "In every method the tetragonal cell has distorted with the cell's own period, and only 57 to 63% of the Hf and Zr that could have eight bonds keep them. That can halve its permittivity. In r²SCAN+rVV10 the tetragonal cell would deform if it were wholly free, so its permittivity is only that of a held cell. The other methods weren't tested for that.", "PBEsol": 41.9, "LDA": 38.6, "HSE06": 39.3}]}, {"quantity": "the monoclinic phase's mean static permittivity", "methods_and_checks": ["DFT, for one domain at 0 K, from structures that the learned potential PET-MAD proposed. Each functional has its own relaxations. Against measurements, the static permittivity of stress-free cells in r²SCAN+rVV10 had errors of −31 to +145% (8 values) in HfO2 and its alloys and −11 to +27% (6 values) in ZrO2 and its alloys."], "members": [{"member": "n = 0 (Hf24Zr8O64)", "r²SCAN+rVV10": 17.9, "r²SCAN": 18.2, "PBEsol": 18.8, "LDA": 18.0, "HSE06": 17.5}, {"member": "n = 1 (Hf23Zr8SiO64)", "r²SCAN+rVV10": 17.7, "r²SCAN": 18.0, "PBEsol": 18.9, "LDA": 18.2, "HSE06": 17.3}, {"member": "n = 2 (Hf23Zr7Si2O64)", "r²SCAN+rVV10": 17.5, "r²SCAN": 17.8, "PBEsol": 18.4, "LDA": 17.7, "HSE06": 17.2}], "agreement": {"margin": 0.2, "all methods": {"on_each_member's_sign": {"agree": 3, "disagree": 0}, "on_each_pair's_order": {"agree": 1, "disagree": 0, "too_close_to_tell": 2}}, "r²SCAN against r²SCAN+rVV10": {"on_each_member's_sign": {"agree": 3, "disagree": 0}, "on_each_pair's_order": {"agree": 1, "disagree": 0, "too_close_to_tell": 2}, "mean_difference": 0.3, "mean_absolute_difference_as_percent_of_the_mean_size": 1.7, "mean_absolute_difference_in_changes_between_members_as_percent_of_their_mean_size": 0.0}, "PBEsol against r²SCAN+rVV10": {"on_each_member's_sign": {"agree": 3, "disagree": 0}, "on_each_pair's_order": {"agree": 1, "disagree": 0, "too_close_to_tell": 2}, "mean_difference": 1.0, "mean_absolute_difference_as_percent_of_the_mean_size": 5.6, "mean_absolute_difference_in_changes_between_members_as_percent_of_their_mean_size": 75.0}, "LDA against r²SCAN+rVV10": {"on_each_member's_sign": {"agree": 3, "disagree": 0}, "on_each_pair's_order": {"agree": 1, "disagree": 0, "too_close_to_tell": 2}, "mean_difference": 0.267, "mean_absolute_difference_as_percent_of_the_mean_size": 1.5, "mean_absolute_difference_in_changes_between_members_as_percent_of_their_mean_size": 100.0}, "HSE06 against r²SCAN+rVV10": {"on_each_member's_sign": {"agree": 3, "disagree": 0}, "on_each_pair's_order": {"agree": 1, "disagree": 0, "too_close_to_tell": 2}, "mean_difference": -0.367, "mean_absolute_difference_as_percent_of_the_mean_size": 2.1, "mean_absolute_difference_in_changes_between_members_as_percent_of_their_mean_size": 25.0}}}]}